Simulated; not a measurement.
{"material": "P6₃/mmc Cr₂AlC(0001) on Fm-3m NiSi₂(111)", "family": "joints between two conductors", "design": {"substrate": "NiSi2", "film": "Cr2AlC", "fit": 1}, "method": "One abrupt interface between two stoichiometric slabs in vacuum, at 0 K, with the film strained to the substrate. Indices are on the axes of each space group's standard setting. Each crystal was relaxed beforehand in r²SCAN+rVV10 in VASP. The learned potential PET-MAD ranked its faces and endings, and with D3 chose the arrangement, and but for magnetic metals and some other magnets set the film's thinning and inner displacements and each slab's far face, which DFT holds as they are. r²SCAN+rVV10 in our DFT code (PAW, 480 eV, dipole correction) relaxed up to 6 Å on each side of the interface, and the same atoms of each slab alone, for up to three pairs of endings. The values are those of the pair with the highest work of separation less the cost of its two cuts, which is the potential's less what the bare slabs gain in DFT.", "check_against_measurements": {"summary": "The works were compared with published values for 30 pairs. The 6 pairs of solid elements, whose values rest on estimated surface energies, were 0.27 J/m² off (root mean square), but the 24 of a metal on a carbide, nitride or boride, mostly measured as liquid drops and then raised by 28% (the median by which the solid metals' calculated surface energies exceed their liquids' measured surface tensions), were 1.3 J/m² too high on average, and their differences hardly beat predicting none (1.15 against 1.26 J/m²). The work functions of 41 faces, nearly all of elements, were 0.31 eV off, and 0.11 eV too low on average. Works between other compounds, and the distance, are unchecked. About a fifth of the library was added after this comparison: most of its magnets, ordered alloys and semimetals, every crystal of over 24 atoms, and those with Pr, Nd or a noble gas.", "properties": {"work of separation": {"bar": "missed, with an error in a change of 1.18 J/m², against a bar of 0.45 and 1.44 for predicting no change", "least_change_taken_as_resolved": "1.45 J/m²"}, "contact potential": {"bar": "missed, with an error in a change of 0.41 eV, against a bar of 0.30 and 0.82 for predicting no change", "least_change_taken_as_resolved": "0.45 eV"}}}, "warnings": ["Cr₂AlC is taken to have no magnetic order, and so has no spin here, whether or not r²SCAN would give it a moment.", "Nothing tests how far the two crystals would react in time, or whether this interface could be grown. Other faces, endings or oxygen contents can give very different values."], "substrate": {"formula": "NiSi2", "space_group": "Fm-3m", "lattice_lengths_A": [5.375, 5.375, 5.375], "face": "(111)", "cells_in_the_ending": 1, "outer_planes_before_relaxing": "Si, Ni at 0.8 Å, Si at 1.6 Å", "on_the_relaxed_bare_face": "each element's outermost atom lies at a depth of 0.0 Å for Si and 0.7 Å for Ni", "bare_work_function_eV": 4.65}, "film": {"formula": "Cr2AlC", "space_group": "P6_3/mmc", "lattice_lengths_A": [2.824, 2.824, 12.603], "face": "(0001)", "cells_in_the_ending": 1, "outer_planes_before_relaxing": "Cr, C at 1.1 Å, Cr at 2.1 Å", "on_the_relaxed_bare_face": "each element's outermost atom lies at a depth of 0.0 Å for Cr, 1.0 Å for C and 4.1 Å for Al", "note": "The lattice lengths are the unstrained crystal's, and the bare levels the strained film's.", "bare_work_function_eV": 4.67}, "fit": "7 cells of Cr₂AlC(0001) on 4 of NiSi₂(111), with [1-540] along [10-1], in 50.0 Å² and 104 atoms; the film is strained by +1.7% and +1.7% in the plane and −1.4% along its normal", "values": {"work_of_separation_J_per_m2": 4.03, "shortest_distance_across_A": 2.28, "contact_potential_eV": 0.03}, "standard_errors": {}, "definitions": {"work_of_separation_J_per_m2": "The energy to part the interface into two relaxed slabs, with the film still strained.", "shortest_distance_across_A": "The shortest distance between an atom of the substrate and one of the film.", "contact_potential_eV": "The film's work function less the substrate's, on the bare faces that join."}, "search": ["the learned potential PET-MAD, with D3's dispersion, relaxed 32 placings of 2 pairs of endings, and has a work of separation of 4.21 J/m² for this one", "NiSi₂ ends, before relaxing and in one cell of its face, in Si, Ni at 0.8 Å, Si at 1.6 Å", "Cr₂AlC ends, before relaxing and in one cell of its face, in Cr, C at 1.1 Å, Cr at 2.1 Å"], "other_endings": [], "bonding": "shortest distance across 2.28 Å (Cr–Si, the film's atom first); contacts within 1.17 times their covalent radii and 0.7 Å of both atoms' shortest: Cr–Si 24.0 per nm² at 2.28–2.82 Å, Cr–Ni 8.0 per nm² at 2.76–2.92 Å", "structure": {"cell_A": [[7.601, 0.0, 0.0], [-3.8, 6.582, 0.0], [0.0, 0.0, 38.4]], "symbols": "Si Ni Si Si Ni Si Si Ni Si Si Ni Si Si Ni Si Si Ni Si Si Ni Si Si Ni Si Si Ni Si Si Ni Si Si Ni Si Si Ni Si Si Ni Si Si Ni Si Si Ni Si Si Ni Si Al Cr C Cr Al Cr C Cr Al Cr C Cr Al Cr C Cr Al Cr C Cr Al Cr C Cr Al Cr C Cr Al Cr C Cr Al Cr C Cr Al Cr C Cr Al Cr C Cr Al Cr C Cr Al Cr C Cr Al Cr C Cr", "substrate_atoms": 48, "positions_from_the_learned_potential_A": [[-0.0, 2.2, 7.62], [7.6, 0.0, 8.38], [1.9, 1.1, 9.1], [7.6, 0.0, 10.67], [1.9, 1.1, 11.47], [-0.0, 2.2, 12.22], [1.9, 1.1, 13.76], [0.01, 2.18, 14.53], [3.8, 6.58, 15.35], [0.02, 2.17, 16.85], [3.82, 6.55, 17.68], [1.9, 1.09, 18.38], [-1.9, 5.49, 7.62], [5.7, 3.3, 8.38], [-0.0, 4.39, 9.1], [5.7, 3.29, 10.67], [-0.0, 4.39, 11.47], [-1.9, 5.49, 12.22], [0.0, 4.39, 13.77], [-1.9, 5.51, 14.53], [5.7, 3.29, 15.2], [-1.89, 5.52, 16.85], [5.7, 3.29, 17.41], [-0.19, 4.42, 18.35], [3.8, 2.2, 7.62], [3.8, 0.0, 8.38], [5.7, 1.1, 9.1], [3.8, 0.0, 10.67], [5.7, 1.1, 11.47], [3.8, 2.2, 12.22], [5.7, 1.09, 13.77], [3.78, 2.19, 14.53], [3.81, 0.0, 15.34], [3.77, 2.18, 16.85], [3.82, 0.03, 17.68], [5.82, 1.24, 18.35], [1.9, 5.49, 7.62], [1.9, 3.3, 8.38], [3.8, 4.39, 9.1], [1.9, 3.29, 10.67], [3.8, 4.39, 11.47], [1.9, 5.49, 12.22], [3.8, 4.39, 13.77], [1.9, 5.48, 14.56], [1.89, 3.3, 15.35], [1.9, 5.48, 16.92], [1.86, 3.29, 17.69], [3.86, 4.21, 18.35], [3.54, 0.78, 30.78], [2.99, 2.34, 28.63], [4.62, 2.03, 27.59], [3.54, 0.78, 26.53], [2.99, 2.35, 24.45], [3.53, 0.8, 22.36], [4.59, 2.06, 21.25], [2.91, 2.4, 20.25], [1.37, 2.66, 30.78], [0.82, 4.23, 28.63], [2.45, 3.91, 27.59], [1.36, 2.66, 26.53], [0.81, 4.22, 24.46], [1.35, 2.65, 22.36], [2.49, 3.93, 21.37], [0.85, 4.2, 20.35], [-2.98, 6.42, 30.78], [0.28, 1.4, 28.63], [1.91, 1.09, 27.59], [-2.98, 6.42, 26.53], [0.27, 1.4, 24.45], [-2.96, 6.42, 22.36], [1.91, 1.1, 21.35], [0.27, 1.31, 20.25], [-0.8, 4.54, 30.78], [-1.35, 6.11, 28.63], [0.28, 5.79, 27.59], [-0.81, 4.54, 26.53], [-1.34, 6.1, 24.45], [-0.83, 4.5, 22.34], [0.27, 5.76, 21.37], [-1.27, 6.15, 20.25], [6.25, 1.72, 30.78], [-1.89, 3.29, 28.63], [-0.27, 2.97, 27.59], [6.25, 1.72, 26.53], [-1.89, 3.29, 24.46], [6.23, 1.77, 22.34], [-0.27, 2.94, 21.25], [-1.89, 3.29, 20.13], [1.91, 5.48, 30.78], [5.16, 0.46, 28.63], [6.79, 0.15, 27.59], [1.91, 5.48, 26.53], [5.16, 0.48, 24.46], [1.91, 5.48, 22.42], [6.76, 0.18, 21.37], [5.13, 0.46, 20.36], [4.08, 3.6, 30.78], [3.54, 5.17, 28.63], [-2.44, 4.85, 27.59], [4.08, 3.6, 26.53], [3.55, 5.16, 24.46], [4.13, 3.6, 22.34], [-2.4, 4.87, 21.25], [3.54, 5.21, 20.36]], "relaxed_positions_A": [[-0.0, 2.2, 7.62], [7.6, 0.0, 8.38], [1.9, 1.1, 9.1], [7.6, 0.0, 10.67], [1.9, 1.1, 11.47], [-0.0, 2.2, 12.22], [1.9, 1.1, 13.75], [0.02, 2.17, 14.54], [3.79, 6.57, 15.39], [0.03, 2.18, 16.87], [3.81, 6.56, 17.73], [1.9, 1.1, 18.42], [-1.9, 5.49, 7.62], [5.7, 3.3, 8.38], [-0.0, 4.39, 9.1], [5.7, 3.29, 10.67], [-0.0, 4.39, 11.47], [-1.9, 5.49, 12.22], [0.01, 4.39, 13.78], [-1.9, 5.52, 14.54], [5.7, 3.29, 15.21], [-1.9, 5.52, 16.87], [5.7, 3.29, 17.42], [-0.2, 4.4, 18.38], [3.8, 2.2, 7.62], [3.8, 0.0, 8.38], [5.7, 1.1, 9.1], [3.8, 0.0, 10.67], [5.7, 1.1, 11.47], [3.8, 2.2, 12.22], [5.7, 1.09, 13.78], [3.77, 2.18, 14.54], [3.81, -0.0, 15.39], [3.77, 2.18, 16.87], [3.82, 0.02, 17.72], [5.82, 1.27, 18.38], [1.9, 5.49, 7.62], [1.9, 3.3, 8.38], [3.8, 4.39, 9.1], [1.9, 3.29, 10.67], [3.8, 4.39, 11.47], [1.9, 5.49, 12.22], [3.8, 4.39, 13.78], [1.9, 5.49, 14.57], [1.9, 3.3, 15.39], [1.9, 5.49, 16.95], [1.88, 3.29, 17.72], [3.89, 4.21, 18.38], [3.53, 0.78, 30.79], [2.99, 2.35, 28.64], [4.62, 2.04, 27.6], [3.53, 0.78, 26.53], [2.99, 2.36, 24.46], [3.53, 0.79, 22.4], [4.6, 2.06, 21.27], [2.91, 2.4, 20.3], [1.36, 2.66, 30.79], [0.82, 4.23, 28.64], [2.44, 3.92, 27.6], [1.36, 2.66, 26.53], [0.8, 4.22, 24.48], [1.35, 2.66, 22.4], [2.48, 3.94, 21.4], [0.86, 4.2, 20.38], [-2.98, 6.43, 30.79], [0.27, 1.41, 28.64], [1.9, 1.1, 27.6], [-2.98, 6.42, 26.53], [0.27, 1.41, 24.46], [-2.97, 6.42, 22.4], [1.9, 1.1, 21.38], [0.26, 1.31, 20.3], [-0.81, 4.55, 30.79], [-1.36, 6.11, 28.64], [0.27, 5.8, 27.6], [-0.81, 4.54, 26.53], [-1.35, 6.11, 24.46], [-0.84, 4.5, 22.37], [0.27, 5.75, 21.4], [-1.27, 6.15, 20.3], [6.25, 1.72, 30.79], [-1.9, 3.29, 28.64], [-0.27, 2.98, 27.6], [6.25, 1.72, 26.53], [-1.9, 3.29, 24.47], [6.22, 1.77, 22.37], [-0.28, 2.95, 21.27], [-1.9, 3.29, 20.17], [1.9, 5.49, 30.79], [5.16, 0.47, 28.64], [6.79, 0.16, 27.6], [1.9, 5.48, 26.53], [5.16, 0.49, 24.48], [1.9, 5.48, 22.44], [6.75, 0.18, 21.4], [5.11, 0.45, 20.38], [4.08, 3.61, 30.79], [3.53, 5.17, 28.64], [-2.44, 4.86, 27.6], [4.07, 3.6, 26.53], [3.55, 5.16, 24.48], [4.12, 3.6, 22.37], [-2.41, 4.87, 21.28], [3.54, 5.22, 20.38]], "largest_force_eV_per_A": 0.028}, "run_times": ["structure search with the learned potential PET-MAD and D3 (104 atoms): 144 s on 16 vCPUs (AMD EPYC).", "r²SCAN+rVV10 relaxation of a slab in our DFT code, 3 runs (48 to 104 atoms): 49 to 282 s each on 16 vCPUs (AMD EPYC).", "r²SCAN+rVV10 single point of a slab in our DFT code, 3 runs (48 to 104 atoms): 58 to 267 s each on 16 vCPUs (AMD EPYC)."]}